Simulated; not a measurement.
{"formula": "RhAl6", "space_group": "Cmcm", "property": "plasma frequency and Fermi velocity", "method": {"name": "r²SCAN", "program": "The DFT code and BoltzTraP2 26.3.1", "known_error": "In our tests on 28 metals, its plasma frequencies missed the measured ones by 13% in the median and were mostly too high, most of all in the magnets Fe and FeSn, at 1.7 and 2.6 times the measured."}, "notes": ["BoltzTraP2 interpolated the bands from 1098 irreducible k-points. The sums over the Fermi surface are at 300 K, without spin–orbit coupling. The plasma frequency is Drude's, unscreened. All electrons are taken to have one mean free path λ, which isn't calculated. Correlations that make electrons heavier are left out."], "values": {"plasma_frequency_eV": 4.76, "rms_fermi_velocity_1e5_m_per_s": 6.08, "resistivity_times_mean_free_path_1e-16_ohm_m2": 14.5, "lowest_plasma_frequency_eV": 4.29, "highest_plasma_frequency_eV": 5.51, "resistivity_times_mean_free_path_along_best_axis_1e-16_ohm_m2": 11.1, "resistivity_times_mean_free_path_along_worst_axis_1e-16_ohm_m2": 17.5}, "structure": {"cell": {"a": 7.476, "b": 6.492, "c": 8.961}, "sites": [["Rh", "4c", 0, 0.0324, 0.25], ["Al", "8e", 0.1838, 0, 0], ["Al", "8f", 0, 0.3591, 0.1], ["Al", "8g", 0.1793, 0.6954, 0.25]], "relaxed_in": "r²SCAN", "starting_structure": "a calculated one from the Alexandria database"}, "ground_state": {"method": "r²SCAN", "program": "dft", "energy_above_hull_meV_per_atom": 55, "magnetic_order": "none"}, "notes_on_the_results": {"notes": ["The plasma frequency is 5.51 eV along c, 4.37 along a and 4.29 along b, with a root mean square of 4.76. On their own k-mesh, these sums have 0.36 states per eV and atom at the Fermi level.", "The resistivity times λ is 11.1 × 10⁻¹⁶ Ω m² along c, 16.5 along a and 17.5 along b, with a harmonic mean of 14.5."]}, "run_times": {"this_property": ["r²SCAN single point with band energies, 7 runs (14 atoms, 216 k-points): from 8 s (bands at 80 k-points) to 17 s (bands at 1,098 k-points) on 16 vCPUs (AMD EPYC), summing to 81 s.", "BoltzTraP2, band interpolation and Boltzmann transport, 4 runs (14 atoms, 7 bands): from 8 s (80 irreducible k-points) to 15 s (1,098 irreducible k-points) on 4 vCPUs (AMD EPYC), summing to 43 s.", "Together these used 24 vCPU-minutes."]}}